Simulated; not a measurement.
{"material": "amorphous Hf₆₀Sc₃₀Al₁₀ oxynitride with 31% N", "nominal_atomic_percent": {"Al": 3.91, "Hf": 23.45, "N": 18.88, "O": 42.03, "Sc": 11.73}, "how_its_cells_were_made": "The learned potential PET-MAD-S 1.6 cooled 6 melts of about 100 atoms (starting temperature 4400 to 4500 K) at 98 to 300 K/ps, with its pressure corrected to DFT's, to 45% of their starting temperature, and then to 300 K in a few ps. VASP, in r²SCAN+rVV10 without spin, then relaxed each glass's atoms and volume at 0 K. Springs kept the hot anions from pairing. So fast a quench leaves more disorder than a real glass has, and the composition may really crystallise or unmix.", "cell": "Number 4 of 6. One cell's values scatter about the glass's.", "atoms_in_the_cell": {"Al": 5, "Hf": 23, "N": 19, "O": 43, "Sc": 12}, "structure": {"method": "A learned potential's quench, last relaxed in r²SCAN+rVV10 by our DFT code.", "cubic_cell_side_angstrom": 10.83, "positions_angstrom": {"Al": [[0.65, 2.88, 4.18], [3.9, 8.73, 2.08], [7.9, 5.02, 4.66], [2.95, 8.29, 10.01], [5.29, 9.97, 10.25]], "Hf": [[2.18, 0.21, 4.35], [1.1, 2.72, 8.56], [9.45, 4.97, 9.56], [8.25, 2.78, 7.23], [2.64, 10.38, 7.84], [7.02, 8.77, 2.56], [1.36, 3.13, 0.96], [5.83, 4.82, 8.62], [5.04, 1.81, 7.47], [9.85, 0.06, 3.14], [5.03, 0.47, 2.31], [6.88, 5.09, 1.27], [5.44, 9.78, 5.2], [7.16, 1.63, 4.41], [10.15, 0.55, 9.79], [10.08, 0.28, 6.37], [3.88, 5.73, 0.96], [7.74, 7.33, 6.38], [3.55, 1.81, 10.18], [9.23, 2.83, 1.24], [0.78, 5.47, 3.05], [1.5, 10.64, 1.04], [3.75, 3.34, 3.13]], "N": [[10.72, 3.63, 2.58], [1.79, 8.77, 8.64], [8.18, 0.91, 6.11], [6.57, 8.94, 6.8], [10.18, 1.74, 7.92], [2.35, 4.67, 2.04], [8.98, 9.17, 2.41], [10.57, 3.31, 10.28], [2.44, 3.61, 10.03], [4.73, 8.34, 9.46], [3.86, 10.01, 3.52], [5.7, 5.69, 10.48], [3.82, 9.45, 6.49], [2.92, 9.32, 0.67], [6.61, 10.63, 3.49], [4.44, 7.03, 2.38], [2.36, 2.18, 4.15], [2.84, 1.61, 1.31], [0.97, 10.25, 2.96]], "O": [[4.15, 4.56, 4.6], [1.52, 4.2, 7.36], [6.96, 5.28, 3.24], [5.39, 2.15, 3.36], [5.05, 2.95, 9.36], [7.44, 7.29, 1.15], [4.06, 5.52, 7.86], [2.6, 6.63, 10.5], [8.13, 3.38, 5.19], [9.57, 10.0, 8.22], [8.83, 4.9, 0.68], [6.85, 1.32, 8.33], [4.36, 0.2, 8.96], [3.93, 6.97, 5.57], [6.71, 5.78, 5.73], [10.69, 1.21, 1.17], [8.55, 1.27, 10.61], [5.34, 0.89, 0.28], [9.75, 9.67, 4.89], [6.76, 6.62, 8.11], [1.74, 6.58, 6.89], [9.19, 6.26, 4.82], [6.08, 3.41, 6.99], [10.54, 6.87, 2.12], [6.56, 8.02, 4.35], [10.7, 1.38, 4.73], [0.87, 4.55, 4.92], [7.01, 9.65, 9.81], [9.68, 7.48, 7.01], [7.67, 3.8, 9.13], [10.64, 9.53, 10.71], [9.39, 4.51, 7.45], [0.23, 6.04, 8.93], [7.2, 3.08, 1.12], [2.93, 1.81, 7.77], [4.96, 4.22, 1.72], [8.59, 1.66, 2.92], [5.47, 0.9, 5.76], [5.5, 9.44, 1.29], [1.08, 7.21, 4.37], [1.5, 0.84, 9.73], [1.35, 10.39, 6.18], [8.96, 7.17, 9.82]], "Sc": [[10.57, 8.13, 8.74], [9.5, 7.94, 0.83], [5.26, 6.26, 4.17], [4.83, 7.78, 7.52], [2.26, 8.1, 5.79], [2.18, 5.54, 8.89], [10.75, 5.69, 6.53], [7.52, 10.3, 7.97], [2.96, 5.13, 6.1], [6.74, 7.55, 10.01], [6.79, 2.12, 10.27], [10.12, 7.96, 3.9]]}}, "density": {"method": "The volume that VASP's r²SCAN+rVV10 gave after the learned potential's quench.", "known_error": "It was 4% from the measured density (root mean square) in 45 oxide glasses and dense films.", "g_per_cm3": 7.49}, "thermal_conductivity": {"method": "Calculated by the harmonic theory of Allen and Feldman, in r²SCAN+rVV10 without spin, by our plane-wave PAW DFT code. That relaxed the cell's atoms again at its volume, to 0.003 eV/Å, and found its force constants by perturbation theory, at 500 eV and Γ. They were interpolated to 4×4×4 wavevectors, with the long-ranged forces of the Born charges. A mode's diffusivity sums its couplings to the others by the heat flux, and we gave that sum's delta function a Gaussian's standard deviation of 1.2 meV, which is four spacings of the lower half of the modes. The modes have Bose–Einstein statistics, and the structure is frozen at every temperature. Anharmonicity, the long free paths of sound waves, any electrons' heat and a film's interfaces are left out.", "known_error": "It usually reads low, and it failed its check on films. For about 55 bulk oxide glasses at room temperature, it gave a median 0.8 of the measured value, and 0.65 to 1.1 for eight in ten. About a quarter of those were measured as diffusivities, which we multiplied by our own heat capacities. For 19 oxide and nitride films the median was 0.8 too, but that range was 0.5 to 1.6, and it predicted the changes between one laboratory's films no better than assuming none. In–Zn and In–Ga–Zn oxides read 0.45 to 0.75, and no oxide of Hf or Zr could be checked. Other temperatures are nearly unchecked, and the cold values can be much lower still, as Si₃N₄'s was at 100 K.", "at_300_k_w_per_m_k": 0.847, "along_x_y_and_z_at_300_k_w_per_m_k": [0.875, 0.817, 0.849], "by_temperature_w_per_m_k": {"100 K": 0.4, "150 K": 0.565, "200 K": 0.691, "250 K": 0.782, "300 K": 0.847, "400 K": 0.929, "500 K": 0.975, "600 K": 1.0}}, "dielectric_response": {"method": "Perturbation theory in r²SCAN+rVV10 by our DFT code, on a shifted 2×2×2 mesh, with the ions' part from the harmonic modes at Γ. One soft mode can dominate that part in a cell.", "known_error": "These weren't themselves checked against measurements. In 356 oxide cells both constants were a median 2% above those of a method in VASP, whose static constant erred by about 25% against measured oxides. That one was 1.6 to 1.8 times too high for five of nine films with much La or Zr, and only 0.4 to 0.6 of the four highest measured constants, those of Nb₂O₅, SrTa₂O₆, LaLuO₃ and a bismuth borate.", "electronic_dielectric_constant": 5.07, "static_dielectric_constant": 21.8, "mean_born_charges_e": {"Al": 2.84, "Hf": 4.74, "N": -3.09, "O": -2.56, "Sc": 3.81}}, "notes_on_the_results": {"remarks": ["3 of the 6 melts showed Bragg peaks at first, and ended amorphous only when cooled again, faster."]}, "run_times": ["r²SCAN+rVV10 relaxation, perturbation theory with a field and Allen–Feldman sums in our DFT code (102 atoms): 791 s on 16 vCPUs (AMD EPYC)."]}